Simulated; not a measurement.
{"formula": "Na4Tl3CoO8", "space_group": "R-3m", "property": "band gap", "method": {"name": "HSE06, without phonons or spin–orbit coupling, but for the values that name the coupling", "program": "dft", "known_error": "In our tests on eight compounds of Cr, Fe, Co or Ni without moments, HSE06's gap was always wider than the measured one, by 0.5 to 2.3 eV, about as much as it lay above plain r²SCAN's."}, "notes": ["Whether the gap is direct is left open, since the calculated cell is nearly 4 copies of a smaller one, whose bands it folds together.", "If this gap lies between the filled and the empty d levels of Co, HSE06 may overstate it, since in pyrite it sets such levels over 1 eV farther apart than GW does (Zhang and Jiang, 2021, Front. Chem. 9, 747972).", "The change that spin–orbit coupling makes to the gap is from HSE06 made self-consistent with it."], "structure": {"cell": {"a": 6.524, "c": 16.211}, "sites": [["Na", "3a", 0, 0, 0], ["Na", "9e", 0.5, 0, 0], ["Tl", "9d", 0.5, 0, 0.5], ["Co", "3b", 0, 0, 0.5], ["O", "6c", 0, 0, 0.245], ["O", "18h", 0.1464, 0.8536, 0.5689]], "relaxed_in": "r²SCAN", "starting_structure": "a calculated one from the Alexandria database"}, "values": {"band_gap_eV": 2.25, "gap_type": null, "least_direct_gap_eV": null, "band_gap_with_spin_orbit_eV": 2.22}, "ground_state": {"method": "r²SCAN", "program": "dft", "energy_above_hull_meV_per_atom": 75, "band_gap_eV": 1.09, "band_gap_with_spin_orbit_eV": 1.06, "magnetic_order": "none"}, "notes_on_the_results": {"notes": ["The remaining notes are on the crystal's structure and ground state.", "The crystal's relaxation began in space group C2/m with 16 atoms in the primitive cell, and ended within 0.03 Å of the higher symmetry of space group R-3m."]}, "run_times": {"this_property": ["HSE06 single point (16 atoms, 4×4×4 k-mesh): 11 s on 16 vCPUs (AMD EPYC).", "HSE06 single point with band energies (16 atoms, 16 k-points, bands at 1 k-point): 18 s on 16 vCPUs (Intel Xeon).", "HSE06+SOC single point with band energies (16 atoms, 16 k-points, bands at 1 k-point): 78 s on 16 vCPUs (Intel Xeon).", "Together these used 29 vCPU-minutes."]}}